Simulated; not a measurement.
{"series": "Wet etching of GeH(SiH₃)₂–OH, with 3 further water molecules", "what_changes": "the etchant", "about": "These values are gathered from the members' own records, and the series may have further members that aren't given here. A pair of members is compared in the methods that have both. The methods disagree on it if two put it in opposite orders, each by more than any stated margin, and it's otherwise too close to tell if one is within that margin. Signs are counted likewise. A percentage is null where the mean size is within the margin. Agreement between methods doesn't show that they're right.", "quantities": [{"quantity": "the free-energy barrier at 25 °C, in kJ/mol, as the largest rise from the separate reactants, their complex or an intermediate", "methods_and_checks": ["Each cluster is a free molecule, whose name gives the bond that breaks after a dash, or as atoms 1 and 2 of its SMILES, and one step's rate isn't a film's etch rate. The functionals' values are def2-TZVPD single points by PySCF 2.15.1, in SMD water unless another continuum is named, on B3LYP-D4's structures, which a learned potential proposed, and with B3LYP-D4's vibrations. Any CCSD(T) is Psi4 1.11's DLPNO, with MP2's correction to the basis limit and ωB97M-V's solvation. The separate reactants are the cluster alone, and the etchant with its waters, each at 1 mol/L but for water, which is pure. Every method's barrier is along the path whose top is the lowest found by ωB97M-V, though it may start from a minimum beside that path, and every method's highest free energy is on that same path, which needn't be the lowest by the other methods. These calculations missed their check against measurements. ωB97M-V's barriers are 13 kJ/mol (17%) off on average for molecules in water, and order 49 of 53 clearly different pairs rightly, but its differences are about as far off as the measured ones are large. Against films' etch rates it's 27 kJ/mol (30%) off for Si, Ge and their compounds, and 44 (54%) too low for metals' oxides. It orders only 24 of 35 clear pairs of films rightly, and wrongly makes nitride faster than silica in dilute HF, and Ge slower than Si in H₂O₂.", {"for": ["OH⁻", "H₃O⁺ (hydrolysis)"], "about": "Water's own path also runs in such a bath, so a barrier above water's doesn't mean that this etchant slows the step."}, {"for": ["HF with H₃O⁺", "HCl"], "about": "The etchant's parts start together, and the cost of bringing them together from a dilute bath is left out."}], "members": [{"member": "water", "note": "Associative.", "ωB97M-V": 103.4, "PBE0-D3(BJ)": 100.5, "r²SCAN-D4": 93.3, "LC-ωPBE-D3(BJ)": 103.2, "ωB97M-V in C-PCM": 107.5}, {"member": "OH⁻", "note": "Associative.", "PBE0-D3(BJ)": 40.9, "r²SCAN-D4": 32.4, "LC-ωPBE-D3(BJ)": 41.8, "ωB97M-V in C-PCM": 33.4}, {"member": "H₃O⁺ (hydrolysis)", "note": "Associative.", "ωB97M-V": 23.1, "PBE0-D3(BJ)": 27.4, "r²SCAN-D4": 28.3, "LC-ωPBE-D3(BJ)": 26.6, "ωB97M-V in C-PCM": 20.3}, {"member": "HF", "note": "Associative.", "ωB97M-V": 61.8, "PBE0-D3(BJ)": 61.9, "r²SCAN-D4": 51.6, "LC-ωPBE-D3(BJ)": 60.7, "ωB97M-V in C-PCM": 68.1}, {"member": "F⁻", "note": "Associative. Its record lists a doubt.", "ωB97M-V": 87.5, "PBE0-D3(BJ)": 89.9, "r²SCAN-D4": 82.6, "LC-ωPBE-D3(BJ)": 94.0, "ωB97M-V in C-PCM": 84.3}, {"member": "HF₂⁻", "note": "Associative.", "ωB97M-V": 53.6, "PBE0-D3(BJ)": 56.1, "r²SCAN-D4": 52.8, "LC-ωPBE-D3(BJ)": 55.0, "ωB97M-V in C-PCM": 56.5}, {"member": "HF with H₃O⁺", "note": "Associative. Its zero leaves out the coming together of HF and H₃O⁺ from a dilute bath, whose free energy is +21 kJ/mol by ωB97M-V at 1 mol/L, from three waters round each. Its record lists a doubt.", "ωB97M-V": 11.1, "PBE0-D3(BJ)": 17.3, "r²SCAN-D4": 19.4, "LC-ωPBE-D3(BJ)": 14.7, "ωB97M-V in C-PCM": 16.7}, {"member": "H₃PO₄", "note": "Associative.", "ωB97M-V": 40.9, "PBE0-D3(BJ)": 41.9, "r²SCAN-D4": 39.3, "LC-ωPBE-D3(BJ)": 39.4, "ωB97M-V in C-PCM": 45.3}, {"member": "HCl", "note": "Associative. Its zero leaves out the coming together of Cl⁻ and H₃O⁺ from a dilute bath, whose free energy is +22 kJ/mol by ωB97M-V at 1 mol/L, from three waters round each.", "ωB97M-V": 15.8, "PBE0-D3(BJ)": 18.1, "r²SCAN-D4": 17.6, "LC-ωPBE-D3(BJ)": 15.5, "ωB97M-V in C-PCM": 18.7}, {"member": "H₂O₂, keeping its O–O bond", "note": "Direct.", "ωB97M-V": 87.7, "PBE0-D3(BJ)": 81.5, "r²SCAN-D4": 67.2, "LC-ωPBE-D3(BJ)": 86.8, "ωB97M-V in C-PCM": 93.6}]}, {"quantity": "the path's highest free energy above the separate reactants at 25 °C, in kJ/mol", "methods_and_checks": ["Each cluster is a free molecule, whose name gives the bond that breaks after a dash, or as atoms 1 and 2 of its SMILES, and one step's rate isn't a film's etch rate. The functionals' values are def2-TZVPD single points by PySCF 2.15.1, in SMD water unless another continuum is named, on B3LYP-D4's structures, which a learned potential proposed, and with B3LYP-D4's vibrations. Any CCSD(T) is Psi4 1.11's DLPNO, with MP2's correction to the basis limit and ωB97M-V's solvation. The separate reactants are the cluster alone, and the etchant with its waters, each at 1 mol/L but for water, which is pure. Every method's barrier is along the path whose top is the lowest found by ωB97M-V, though it may start from a minimum beside that path, and every method's highest free energy is on that same path, which needn't be the lowest by the other methods. These calculations missed their check against measurements. ωB97M-V's barriers are 13 kJ/mol (17%) off on average for molecules in water, and order 49 of 53 clearly different pairs rightly, but its differences are about as far off as the measured ones are large. Against films' etch rates it's 27 kJ/mol (30%) off for Si, Ge and their compounds, and 44 (54%) too low for metals' oxides. It orders only 24 of 35 clear pairs of films rightly, and wrongly makes nitride faster than silica in dilute HF, and Ge slower than Si in H₂O₂.", {"for": ["OH⁻", "H₃O⁺ (hydrolysis)"], "about": "Water's own path also runs in such a bath, so a barrier above water's doesn't mean that this etchant slows the step."}, {"for": ["HF with H₃O⁺", "HCl"], "about": "The etchant's parts start together, and the cost of bringing them together from a dilute bath is left out."}], "members": [{"member": "water", "ωB97M-V": 103.4, "PBE0-D3(BJ)": 100.5, "r²SCAN-D4": 93.3, "LC-ωPBE-D3(BJ)": 103.2, "ωB97M-V in C-PCM": 107.5}, {"member": "OH⁻", "PBE0-D3(BJ)": 40.9, "r²SCAN-D4": 32.4, "LC-ωPBE-D3(BJ)": 41.8, "ωB97M-V in C-PCM": 33.4}, {"member": "H₃O⁺ (hydrolysis)", "ωB97M-V": 23.1, "PBE0-D3(BJ)": 27.4, "r²SCAN-D4": 28.3, "LC-ωPBE-D3(BJ)": 26.6, "ωB97M-V in C-PCM": 20.3}, {"member": "HF", "ωB97M-V": 61.8, "PBE0-D3(BJ)": 61.9, "r²SCAN-D4": 51.6, "LC-ωPBE-D3(BJ)": 60.7, "ωB97M-V in C-PCM": 68.1}, {"member": "F⁻", "ωB97M-V": 87.5, "PBE0-D3(BJ)": 89.9, "r²SCAN-D4": 82.6, "LC-ωPBE-D3(BJ)": 94.0, "ωB97M-V in C-PCM": 84.3}, {"member": "HF₂⁻", "ωB97M-V": 53.6, "PBE0-D3(BJ)": 56.1, "r²SCAN-D4": 52.8, "LC-ωPBE-D3(BJ)": 55.0, "ωB97M-V in C-PCM": 56.5}, {"member": "HF with H₃O⁺", "ωB97M-V": 11.1, "PBE0-D3(BJ)": 17.3, "r²SCAN-D4": 19.4, "LC-ωPBE-D3(BJ)": 14.7, "ωB97M-V in C-PCM": 16.7}, {"member": "H₃PO₄", "ωB97M-V": 40.9, "PBE0-D3(BJ)": 41.9, "r²SCAN-D4": 39.3, "LC-ωPBE-D3(BJ)": 39.4, "ωB97M-V in C-PCM": 45.3}, {"member": "HCl", "ωB97M-V": 15.8, "PBE0-D3(BJ)": 18.1, "r²SCAN-D4": 17.6, "LC-ωPBE-D3(BJ)": 15.5, "ωB97M-V in C-PCM": 15.8}, {"member": "H₂O₂, keeping its O–O bond", "ωB97M-V": 87.7, "PBE0-D3(BJ)": 81.5, "r²SCAN-D4": 67.2, "LC-ωPBE-D3(BJ)": 86.8, "ωB97M-V in C-PCM": 93.6}]}, {"quantity": "the free energy of the whole reaction with the neutral reagent, between separate molecules with no explicit water at 25 °C, in kJ/mol", "methods_and_checks": ["Each cluster is a free molecule, whose name gives the bond that breaks after a dash, or as atoms 1 and 2 of its SMILES, and one step's rate isn't a film's etch rate. The functionals' values are def2-TZVPD single points by PySCF 2.15.1, in SMD water unless another continuum is named, on B3LYP-D4's structures, which a learned potential proposed, and with B3LYP-D4's vibrations. Any CCSD(T) is Psi4 1.11's DLPNO, with MP2's correction to the basis limit and ωB97M-V's solvation. The separate reactants are the cluster alone, and the etchant with its waters, each at 1 mol/L but for water, which is pure.", "Against eight measured equilibria, ωB97M-V's net reactions are 28 kJ/mol (109%) too favourable for the four in which HF replaces a borate's OH, and 6 (47%) off on average for the rest.", {"for": ["HF"], "about": "Against the NBS tables (Wagman et al., J. Phys. Chem. Ref. Data 11, Suppl. 2, 1982), ωB97M-V in SMD hydrates a lone HF 14 kJ/mol (43%) too weakly, and a water 4 kJ/mol (16%) too strongly, which by itself makes the side with HF too high."}], "members": [{"member": "HF", "ωB97M-V": -32.4, "PBE0-D3(BJ)": -28.9, "r²SCAN-D4": -31.7, "LC-ωPBE-D3(BJ)": -31.2, "CCSD(T)": -27.7, "ωB97M-V in C-PCM": -30.6}, {"member": "H₃PO₄", "ωB97M-V": -16.0, "PBE0-D3(BJ)": -13.7, "r²SCAN-D4": -10.8, "LC-ωPBE-D3(BJ)": -18.1, "CCSD(T)": -16.5, "ωB97M-V in C-PCM": -13.9}, {"member": "HCl", "ωB97M-V": -58.5, "PBE0-D3(BJ)": -61.7, "r²SCAN-D4": -55.8, "LC-ωPBE-D3(BJ)": -56.6, "CCSD(T)": -60.1, "ωB97M-V in C-PCM": -54.6}, {"member": "H₂O₂, keeping its O–O bond", "ωB97M-V": 4.1, "PBE0-D3(BJ)": 6.4, "r²SCAN-D4": 2.2, "LC-ωPBE-D3(BJ)": 6.9, "CCSD(T)": 1.5, "ωB97M-V in C-PCM": 3.0}], "agreement": {"margin": 4.0, "all methods": {"on_each_member's_sign": {"agree": 3, "disagree": 0, "too_close_to_tell": 1}, "on_each_pair's_order": {"agree": 6, "disagree": 0}}, "PBE0-D3(BJ) against ωB97M-V": {"on_each_member's_sign": {"agree": 4, "disagree": 0}, "on_each_pair's_order": {"agree": 6, "disagree": 0}, "mean_difference": 1.22, "mean_absolute_difference_as_percent_of_the_mean_size": 10.2, "mean_absolute_difference_in_changes_between_members_as_percent_of_their_mean_size": 9.8}, "r²SCAN-D4 against ωB97M-V": {"on_each_member's_sign": {"agree": 3, "disagree": 0, "too_close_to_tell": 1}, "on_each_pair's_order": {"agree": 6, "disagree": 0}, "mean_difference": 1.68, "mean_absolute_difference_as_percent_of_the_mean_size": 9.5, "mean_absolute_difference_in_changes_between_members_as_percent_of_their_mean_size": 11.4}, "LC-ωPBE-D3(BJ) against ωB97M-V": {"on_each_member's_sign": {"agree": 4, "disagree": 0}, "on_each_pair's_order": {"agree": 6, "disagree": 0}, "mean_difference": 0.95, "mean_absolute_difference_as_percent_of_the_mean_size": 7.2, "mean_absolute_difference_in_changes_between_members_as_percent_of_their_mean_size": 7.5}, "CCSD(T) against ωB97M-V": {"on_each_member's_sign": {"agree": 3, "disagree": 0, "too_close_to_tell": 1}, "on_each_pair's_order": {"agree": 6, "disagree": 0}, "mean_difference": 0.0, "mean_absolute_difference_as_percent_of_the_mean_size": 8.5, "mean_absolute_difference_in_changes_between_members_as_percent_of_their_mean_size": 11.3}, "ωB97M-V in C-PCM against ωB97M-V": {"on_each_member's_sign": {"agree": 3, "disagree": 0, "too_close_to_tell": 1}, "on_each_pair's_order": {"agree": 6, "disagree": 0}, "mean_difference": 1.67, "mean_absolute_difference_as_percent_of_the_mean_size": 8.0, "mean_absolute_difference_in_changes_between_members_as_percent_of_their_mean_size": 7.5}}}]}